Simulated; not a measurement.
{"material": "amorphous Ta₀.₉Nb₀.₁O₂.₅ on Si", "family": "amorphous insulators on silicon, germanium and other cubic channels", "design": {"channel": "Si", "host": "Ta", "guest": "Nb", "share": 0.1, "nitrogen": 0}, "what": "one cell of amorphous Ta₀.₉Nb₀.₁O₂.₅", "formula": "Nb3Ta25O70", "method": "Quenched from the melt with the learned potential PET-MAD, which also gave the vibrations, and relaxed with its cell in r²SCAN (our DFT code). The gap with vibrations is from one snapshot, so its difference from the gap at rest is noisy. A gap is at Γ. It passes over one filled level for every 20 anions, and up to as many empty ones that are spread over fewer than ten atoms. The optical permittivity is from r²SCAN in VASP.", "check_against_measurements": {"summary": "This method failed its check, against internal photoemission from one group on 12 channels and photoemission from seven groups on silicon. Between channels, a change in the insulator's conduction edge over the channel's valence edge was 0.68 eV off (root mean square), where 0.5 was allowed and predicting no change gives 0.70. A change of insulator was 0.69 eV off for electrons, against 0.64, and 0.87 for holes, against 0.92. Without silica, both were about twice as far off as predicting no change. Against internal photoemission, the conduction edges of insulators other than silica lay 0.5 eV too low on silicon, on average, and 0.5 eV too high on germanium. Barriers for holes were 0.7 eV too high on average, and Al₂O₃'s and HfO₂'s on silicon 0.9 to 2.3 eV too high. Nine of the alloy channels weren't compared, SiGe among them. The channel's gap, which the barrier for electrons subtracts, is unchecked, as are the density, the permittivity and the bonds.", "properties": {}}, "caveats": ["By our own rule, a cell is partly crystallised if its cations' strongest Bragg peak is over half a perfect crystal's. Glassy ones have 0.15 to 0.4 of it, and some lie between.", "The hybrid's gaps of these glasses can miss those of real films by about 2 eV either way. Silica's is 9.9 eV against a measured 8.9 (Afanas'ev and Stesmans, 2000)."], "quench_ps": 14.7, "partly_crystallised": false, "density_g_cm3": 6.263, "optical_permittivity_zz": 3.9, "gap_ev": {"r2scan": 3.993, "hse06": 5.055, "dielectric_dependent_pbe0": 5.883, "dielectric_dependent_pbe0_with_vibrations": 5.577}, "cations": {"Nb": {"anions_around": 4.667, "median_bond_angstrom": 1.899}, "Ta": {"anions_around": 5.32, "median_bond_angstrom": 1.944}}, "largest_force_left_ev_angstrom": 0.034, "structure_from_learned_potential": {"lattice_angstrom": [[11.602, 0.0, 0.0], [0.0, 11.602, 0.0], [0.0, 0.0, 11.602]], "sites_fractional": [["O", 0.3152, 0.8038, 0.0062], ["O", 0.3681, 0.0577, 0.4276], ["O", 0.152, 0.3171, 0.8525], ["O", 0.2318, 0.2326, 0.0609], ["Ta", 0.8328, 0.5642, 0.3685], ["O", 0.1009, 0.0531, 0.4715], ["O", 0.722, 0.5905, 0.7562], ["Ta", 0.129, 0.4538, 0.364], ["O", 0.645, 0.1056, 0.82], ["O", 0.9957, 0.1675, 0.1505], ["Ta", 0.6843, 0.3085, 0.4411], ["O", 0.3891, 0.5313, 0.2452], ["O", 0.0617, 0.1095, 0.9361], ["O", 0.5855, 0.7454, 0.6796], ["O", 0.6745, 0.2418, 0.2914], ["Ta", 0.6451, 0.8123, 0.3119], ["Ta", 0.7262, 0.865, 0.0145], ["Ta", 0.3549, 0.9391, 0.3199], ["O", 0.2656, 0.8119, 0.3725], ["Ta", 0.5306, 0.2, 0.8987], ["O", 0.5924, 0.3048, 0.0027], ["O", 0.2185, 0.0253, 0.2757], ["O", 0.7683, 0.1723, 0.0835], ["Nb", 0.8117, 0.5641, 0.0622], ["O", 0.3279, 0.8233, 0.6022], ["O", 0.6994, 0.9511, 0.4014], ["O", 0.0789, 0.402, 0.5146], ["O", 0.1795, 0.4311, 0.2084], ["O", 0.4063, 0.5939, 0.0106], ["O", 0.7641, 0.8639, 0.6025], ["O", 0.1198, 0.2643, 0.3268], ["O", 0.8005, 0.3586, 0.7055], ["Ta", 0.4161, 0.9425, 0.0051], ["O", 0.7161, 0.8762, 0.1815], ["O", 0.7258, 0.8616, 0.8406], ["O", 0.2556, 0.5663, 0.6199], ["O", 0.9165, 0.7422, 0.7417], ["O", 0.8077, 0.4027, 0.1219], ["O", 0.8, 0.0851, 0.6483], ["O", 0.862, 0.2017, 0.878], ["Ta", 0.105, 0.1197, 0.622], ["Ta", 0.5069, 0.5653, 0.1342], ["Nb", 0.4156, 0.3767, 0.3061], ["O", 0.499, 0.8551, 0.3648], ["O", 0.2097, 0.1005, 0.7474], ["O", 0.8387, 0.3099, 0.4865], ["O", 0.5409, 0.3989, 0.188], ["O", 0.1638, 0.7664, 0.8255], ["Ta", 0.944, 0.3952, 0.5993], ["Ta", 0.22, 0.1439, 0.3923], ["O", 0.6444, 0.171, 0.5202], ["O", 0.7905, 0.7227, 0.0064], ["O", 0.2243, 0.2078, 0.5482], ["O", 0.993, 0.2318, 0.6478], ["O", 0.4843, 0.4761, 0.6855], ["O", 0.1802, 0.5548, 0.918], ["O", 0.4149, 0.9468, 0.1692], ["Ta", 0.1164, 0.2866, 0.1496], ["Ta", 0.0591, 0.8102, 0.7131], ["O", 0.2863, 0.0333, 0.9696], ["O", 0.3788, 0.2262, 0.8594], ["O", 0.6655, 0.4451, 0.551], ["Nb", 0.3801, 0.4993, 0.5586], ["O", 0.3917, 0.7021, 0.7895], ["O", 0.5696, 0.6908, 0.2139], ["O", 0.4102, 0.6328, 0.4815], ["O", 0.0323, 0.3637, 0.0353], ["Ta", 0.251, 0.7124, 0.4976], ["O", 0.3405, 0.2409, 0.2864], ["O", 0.7413, 0.7057, 0.3913], ["O", 0.7247, 0.458, 0.3402], ["O", 0.4372, 0.9281, 0.8293], ["O", 0.5665, 0.8555, 0.0054], ["O", 0.882, 0.5357, 0.5255], ["Ta", 0.0639, 0.4475, 0.892], ["O", 0.9766, 0.4872, 0.3244], ["Ta", 0.2187, 0.1647, 0.8958], ["O", 0.8525, 0.6211, 0.2055], ["Ta", 0.4565, 0.8408, 0.6991], ["O", 0.5101, 0.0833, 0.0058], ["O", 0.5442, 0.96, 0.6123], ["O", 0.298, 0.4183, 0.4329], ["O", 0.8576, 0.9713, 0.0081], ["O", 0.5117, 0.3664, 0.4335], ["Ta", 0.6838, 0.0056, 0.5506], ["Ta", 0.9197, 0.1197, 0.0148], ["Ta", 0.2952, 0.6795, 0.9105], ["Ta", 0.7631, 0.1998, 0.7545], ["O", 0.1068, 0.7521, 0.5723], ["Ta", 0.7472, 0.76, 0.7241], ["O", 0.0434, 0.9659, 0.6869], ["O", 0.6153, 0.3061, 0.7765], ["O", 0.1714, 0.6061, 0.3986], ["O", 0.6483, 0.5435, 0.0436], ["Ta", 0.6903, 0.2995, 0.1377], ["O", 0.0028, 0.4621, 0.74], ["Ta", 0.6492, 0.4556, 0.7043], ["O", 0.9227, 0.5321, 0.9518]]}, "structure_after_r2scan": {"lattice_angstrom": [[11.352, -0.243, -0.238], [-0.243, 11.507, -0.019], [-0.238, -0.019, 12.031]], "sites_fractional": [["O", 0.3138, 0.8036, 0.0018], ["O", 0.3677, 0.075, 0.4085], ["O", 0.1493, 0.3199, 0.8536], ["O", 0.2446, 0.2488, 0.0459], ["Ta", 0.8269, 0.5698, 0.3757], ["O", 0.0862, 0.0513, 0.4687], ["O", 0.7206, 0.5798, 0.7398], ["Ta", 0.1198, 0.4468, 0.3637], ["O", 0.6518, 0.1071, 0.8377], ["O", 0.0266, 0.1477, 0.1503], ["Ta", 0.6856, 0.2937, 0.431], ["O", 0.397, 0.5316, 0.2482], ["O", 0.0655, 0.1082, 0.9286], ["O", 0.5782, 0.7424, 0.691], ["O", 0.6898, 0.2352, 0.2829], ["Ta", 0.652, 0.8205, 0.3083], ["Ta", 0.737, 0.8752, 0.0228], ["Ta", 0.3515, 0.948, 0.3124], ["O", 0.2684, 0.8224, 0.385], ["Ta", 0.5392, 0.205, 0.9066], ["O", 0.6089, 0.3197, 0.9979], ["O", 0.1998, 0.0164, 0.2793], ["O", 0.7875, 0.1957, 0.0805], ["Nb", 0.8211, 0.577, 0.079], ["O", 0.3165, 0.821, 0.6171], ["O", 0.7106, 0.9444, 0.4136], ["O", 0.083, 0.4068, 0.5172], ["O", 0.164, 0.4351, 0.2083], ["O", 0.4034, 0.5919, 0.0152], ["O", 0.76, 0.8595, 0.6164], ["O", 0.1085, 0.2654, 0.3317], ["O", 0.7949, 0.3504, 0.6879], ["Ta", 0.4162, 0.9484, 0.006], ["O", 0.7287, 0.8846, 0.1863], ["O", 0.7314, 0.8413, 0.8561], ["O", 0.2441, 0.566, 0.6177], ["O", 0.9188, 0.7393, 0.7384], ["O", 0.816, 0.4173, 0.1461], ["O", 0.7947, 0.0839, 0.6602], ["O", 0.8762, 0.2261, 0.8744], ["Ta", 0.1064, 0.1196, 0.6185], ["Ta", 0.5082, 0.565, 0.1346], ["Nb", 0.4068, 0.3714, 0.2922], ["O", 0.5013, 0.869, 0.3441], ["O", 0.2122, 0.1143, 0.7439], ["O", 0.8435, 0.3094, 0.483], ["O", 0.5347, 0.3939, 0.1788], ["O", 0.1671, 0.7582, 0.8163], ["Ta", 0.9461, 0.3964, 0.5972], ["Ta", 0.2022, 0.1381, 0.3896], ["O", 0.647, 0.1566, 0.5085], ["O", 0.8137, 0.7365, 0.0294], ["O", 0.2287, 0.2012, 0.5404], ["O", 0.999, 0.2321, 0.6423], ["O", 0.4755, 0.4671, 0.6778], ["O", 0.1687, 0.5495, 0.9244], ["O", 0.395, 0.9575, 0.1624], ["Ta", 0.1394, 0.2792, 0.1517], ["Ta", 0.064, 0.8034, 0.7025], ["O", 0.2881, 0.0369, 0.9607], ["O", 0.3863, 0.2335, 0.8611], ["O", 0.6432, 0.4206, 0.5392], ["Nb", 0.3659, 0.5004, 0.5593], ["O", 0.3915, 0.6971, 0.7992], ["O", 0.5719, 0.6962, 0.2108], ["O", 0.4057, 0.6387, 0.4921], ["O", 0.0252, 0.3271, 0.0314], ["Ta", 0.246, 0.7154, 0.4976], ["O", 0.3022, 0.2466, 0.2544], ["O", 0.7354, 0.7077, 0.3935], ["O", 0.7148, 0.4596, 0.3458], ["O", 0.4403, 0.931, 0.8352], ["O", 0.5721, 0.8706, 0.0134], ["O", 0.8809, 0.5356, 0.5282], ["Ta", 0.0494, 0.4364, 0.8967], ["O", 0.9677, 0.485, 0.3345], ["Ta", 0.2225, 0.1721, 0.8919], ["O", 0.8577, 0.6311, 0.2234], ["Ta", 0.452, 0.8391, 0.7116], ["O", 0.5135, 0.0953, 0.0164], ["O", 0.5402, 0.9528, 0.6158], ["O", 0.3058, 0.4145, 0.4256], ["O", 0.8536, 0.9963, 0.0045], ["O", 0.5114, 0.3196, 0.3941], ["Ta", 0.684, 0.997, 0.5569], ["Ta", 0.9365, 0.1447, 0.0144], ["Ta", 0.2905, 0.6758, 0.9115], ["Ta", 0.7647, 0.201, 0.7615], ["O", 0.096, 0.7426, 0.5633], ["Ta", 0.7451, 0.7527, 0.7325], ["O", 0.0521, 0.9606, 0.6763], ["O", 0.6154, 0.3021, 0.7754], ["O", 0.1764, 0.6014, 0.3969], ["O", 0.6562, 0.5519, 0.0548], ["Ta", 0.6976, 0.3077, 0.1403], ["O", 0.9943, 0.4563, 0.7464], ["Ta", 0.643, 0.442, 0.6885], ["O", 0.9237, 0.5246, 0.9718]]}, "run_times": ["r²SCAN and HSE06 on the channel's crystal in our DFT code (8 atoms): 26 s on 16 vCPUs (Intel Xeon).", "melt, quench and vibrations of the glass with PET-MAD, 6 runs (98 atoms): 965 to 2,458 s each on 4 vCPUs (AMD EPYC, Intel Xeon).", "r²SCAN relaxation of the glass in our DFT code, 6 runs (98 atoms): 195 to 579 s each on 16 vCPUs (AMD EPYC, Intel Xeon).", "levels of the glass in our DFT code, once with HSE06 and twice with dielectric-dependent PBE0, 6 runs (98 atoms): 255 to 442 s each on 16 vCPUs (AMD EPYC, Intel Xeon).", "melt and quench of the insulator on the channel with PET-MAD, 10 runs (209 atoms): 498 to 1,234 s each on 16 vCPUs (AMD EPYC, Intel Xeon).", "r²SCAN relaxation of the stack in our DFT code, 10 runs (209 atoms): 103 to 604 s each on 16 vCPUs (AMD EPYC, Intel Xeon)."]}